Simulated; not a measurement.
{"formula": "Ag2GeO3", "space_group": "P2_12_12_1", "property": "lattice thermal conductivity", "of": {"temperature_K": 300}, "method": {"name": "the phonons' Boltzmann equation with three-phonon, four-phonon and isotope scattering, and wave-like tunnelling between branches, on forces from r²SCAN", "program": "The DFT code, phono3py 4.13 and FourPhonon 1.3, with our own scripts for the force constants", "known_error": "In our test of r²SCAN near 300 K on 7 crystals with such strongly damped phonons, it was typically a factor of 1.4 from the measured value, and mostly too low."}, "notes": ["The crystal is taken as perfectly ordered, and any mixing of its elements on one kind of site, as in a solid solution, would usually lower the conductivity, and greatly if their masses differ widely.", "The conductivity is a mean over directions, for the perfect lattice as it is at 0 K, whether or not that survives to this temperature.", "The force constants were fitted to the forces in 70 randomly displaced supercells, with Born charges found by perturbation theory with r²SCAN.", "The strongest bonds set the cubic forces' share, which says little of a loosely held atom.", "The carriers' medians are weighted by the heat that each mode carries, and that of the free path needn't be the product of the other two. These medians follow whichever modes still carry the heat, so more scattering can raise them.", "Branches are counted from the lowest at each wavevector.", "The phonons' mesh has 315 wavevectors, and a listed mode's share of the heat is that of all its equivalent wavevectors together. The modes nearest Γ also stand for the longer waves that the mesh misses, so their shares, and those of the lowest frequencies, depend on the mesh.", "Tunnelling between branches is in the conductivity, and is left out of the shares of the heat and of the medians.", "An element's sites are numbered in the order in which the structure lists them.", "Wavevectors q are in the reciprocal axes of the conventional cell.", "The remaining notes are on the crystal's structure and ground state.", "r²SCAN puts Cu's and Ag's filled d levels too high, so such a compound's gap is typically 0.8 to 1.5 eV too narrow, and can close."], "caution": "Some of these results are doubtful; see the notes after them.", "structure": {"cell": {"a": 4.655, "b": 6.985, "c": 10.569}, "sites": [["Ag", "4a", 0.0174, 0.1039, 0.2729], ["Ag", "4a", 0.0905, 0.1292, 0.6245], ["Ge", "4a", 0.019, 0.6319, 0.5646], ["O", "4a", 0.1516, 0.9154, 0.959], ["O", "4a", 0.1945, 0.6436, 0.7107], ["O", "4a", 0.2279, 0.3282, 0.9404]], "relaxed_in": "r²SCAN", "starting_structure": "a calculated one from the Materials Project"}, "values": {"conductivity_W_per_m_K": 1.4, "conductivity_by_axis_W_per_m_K": {"a": 1.6, "b": 1.2, "c": 1.4}, "isotopically_pure_conductivity_W_per_m_K": 1.4, "conductivity_in_100_nm_grains_W_per_m_K": 1.2, "conductivity_by_axis_within_one_100_nm_grain_W_per_m_K": {"a": 1.4, "b": 1.0, "c": 1.2}, "frequency_below_which_heat_is_carried_in_100_nm_grains_cm-1": {"50%": 40, "90%": 207}, "percent_of_heat_by_the_lowest_three_branches_in_100_nm_grains": 57, "lattice_thermal_diffusivity_mm2_per_s": 0.59, "isochoric_heat_capacity_MJ_per_m3_K": 2.34, "heat_carriers": {"median_free_path_nm": 11, "median_speed_km_per_s": 1.5, "median_lifetime_ps": 6.5, "percent_of_heat_capacity_that_carries_half_the_heat": 1.3}, "frequency_below_which_heat_is_carried_cm-1": {"50%": 35, "90%": 182}, "percent_of_heat_by_frequency_cm-1": {"0 to 50": 71, "50 to 100": 12, "100 to 150": 5, "150 to 200": 3, "200 to 250": 2, "250 to 300": 1, "300 to 350": 1, "over 350": 4}, "percent_of_heat_by_branch": {"1": 26, "2": 20, "3": 17, "4": 8, "5": 2, "6": 1, "7 to 72": 27}, "modes_that_carry_the_most_heat": [{"branch": 3, "at": "q = (1/9, 0, 0)", "equivalent_wavevectors": 2, "frequency_cm-1": 33, "speed_km_per_s": 3.8, "lifetime_ps": 20, "percent_of_heat": 4.7}, {"branch": 3, "at": "q = (0, 0, 1/5)", "equivalent_wavevectors": 2, "frequency_cm-1": 26, "speed_km_per_s": 3.7, "lifetime_ps": 24, "percent_of_heat": 3.9}, {"branch": 3, "at": "q = (0, 1/7, 0)", "equivalent_wavevectors": 2, "frequency_cm-1": 25, "speed_km_per_s": 3.5, "lifetime_ps": 20, "percent_of_heat": 3.2}, {"branch": 1, "at": "q = (1/9, 0, 1/5)", "equivalent_wavevectors": 4, "frequency_cm-1": 15, "speed_km_per_s": 1.4, "lifetime_ps": 40, "percent_of_heat": 2.1}, {"branch": 1, "at": "q = (1/9, 1/7, 1/5)", "equivalent_wavevectors": 8, "frequency_cm-1": 18, "speed_km_per_s": 1.5, "lifetime_ps": 20, "percent_of_heat": 1.9}, {"branch": 2, "at": "q = (1/9, 1/7, 1/5)", "equivalent_wavevectors": 8, "frequency_cm-1": 20, "speed_km_per_s": 1.6, "lifetime_ps": 15, "percent_of_heat": 1.8}, {"branch": 1, "at": "q = (0, 1/7, 1/5)", "equivalent_wavevectors": 4, "frequency_cm-1": 14, "speed_km_per_s": 1.4, "lifetime_ps": 36, "percent_of_heat": 1.7}, {"branch": 1, "at": "q = (1/9, 1/7, 0)", "equivalent_wavevectors": 4, "frequency_cm-1": 14, "speed_km_per_s": 1.4, "lifetime_ps": 31, "percent_of_heat": 1.5}], "heat_capacity_weighted_anharmonic_linewidth_percent_of_frequency": 4.2, "cubic_forces_at_classical_thermal_displacements_percent_of_harmonic": 19, "four_phonon_percent_of_heat_carrying_phonons_scattering": 12, "tunnelling_percent_of_conductivity": 28}, "ground_state": {"method": "r²SCAN", "program": "dft", "energy_above_hull_meV_per_atom": 15, "magnetic_order": "none"}, "notes_on_the_results": {"notes": ["The conductivity would be 10% higher without four-phonon scattering, and unchanged in the relaxation-time approximation.", "Our own correction for the longest sound waves, which phono3py's mesh samples poorly, gives 9% of the conductivity.", "The grains' walls are taken to scatter every phonon. The conductivity in grains includes 0.38 W/(m K) of tunnelling, which was calculated again with the walls' scattering added to the modes' widths. The values by axis within one grain include tunnelling.", "Tunnelling isn't calculated again for the mean values without four-phonon scattering and with one isotope of each element, but is held at 0.38 W/(m K).", "By the fitted force constants, the lowest optical mode at Γ is 37 cm⁻¹, with 85% of its kinetic energy on Ag (57% on Ag1 and 27% on Ag2); and the lowest mode of the waves that double the cell, at q = (0, 0, 1/2), is 26 cm⁻¹, with 70% of its kinetic energy on Ag (36% on Ag1 and 34% on Ag2), 17% on Ge and 13% on O. Under 40 cm⁻¹ the fit can be off by tens of cm⁻¹, and can hide a weak instability. A mode can be low because its atoms are heavy, so these shares needn't show which atom is held most loosely.", "At 300 K its phonons are strongly damped. Heat then also shifts their frequencies, which is left out, and can change the value by a third or more.", "A separate calculation of its harmonic spectrum, by frozen waves, found no imaginary mode at its own wavevectors."]}, "run_times": {"this_property": ["Drawing of randomly displaced supercells: 2 s on 4 vCPUs (AMD EPYC).", "r²SCAN single point, 7 runs: from 72 s (72 atoms, 3×3×3 k-mesh) to 4.1 min (120 atoms, 40 k-points) on 16 vCPUs (AMD EPYC), summing to 15 min.", "r²SCAN single point, 26 runs: from 44 s (96 atoms, 24 k-points) to 4.8 min (120 atoms, 16 k-points) on 16 vCPUs, summing to 50 min.", "r²SCAN single point, 7 runs: from 5 s (96 atoms, 24 k-points) to 6 s (120 atoms, 24 k-points) on one H100 GPU, summing to 36 s.", "r²SCAN single point, 34 runs: from 76 s (72 atoms, 24 k-points) to 5.1 min (72 atoms, 36 k-points) on 4 vCPUs, summing to 92 min.", "r²SCAN DFPT permittivity and Born charges with their ground state (24 atoms, 120 k-points, 440-point k-mesh for the density and further k-points of its own for the field's response): 12 min on 16 vCPUs (Intel Xeon).", "phono3py and FourPhonon, phonon Boltzmann transport with three-phonon scattering and randomly sampled four-phonon processes, after a fit of force constants to given forces (24 atoms, 315 three-phonon q-points): 7.5 min on 16 vCPUs (AMD EPYC).", "Together these used 29 vCPU-hours and 36 s of an H100."]}}